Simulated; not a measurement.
{"formula": "InGeSe3", "space_group": "P-31m", "property": "spin–orbit splittings at the band edges", "method": {"name": "r²SCAN with spin–orbit coupling", "program": "dft", "known_error": "In our tests on 11 semiconductors with no atom heavier than tellurium, r²SCAN's split-off energies were typically 5% under the measured ones (in Carrier and Wei, arXiv:cond-mat/0403409), while its gaps are usually too narrow, and its spin splittings have had only one test against measurement (Sakano et al., arXiv:1205.3005)."}, "notes": ["The bands, and so the gap, were made self-consistent with spin–orbit coupling, with no atom moved.", "The crystal has an inversion, which with time reversal keeps every level twofold, so no band's spins are split.", "Coordinates of k are in the reciprocal axes of the conventional cell."], "caution": "The crystal's structure or ground state is in some doubt; see the notes after the results.", "values": {"r²SCAN_gap_without_the_coupling_eV": 1.06, "r²SCAN_gap_with_the_coupling_eV": 1.05, "valence_top_at": "near k = (0.39, 0.23, 0.11)", "conduction_bottom_at": "Γ", "valence_spin_splitting_meV": 0, "valence_spin_splitting_coefficient_α_eV_Å": 0, "conduction_spin_splitting_meV": 0, "conduction_spin_splitting_coefficient_α_eV_Å": 0}, "structure": {"cell": {"a": 6.6, "c": 6.791}, "sites": [["In", "2c", "1/3", "2/3", 0], ["Ge", "2e", 0, 0, 0.174], ["Se", "6k", 0.3459, 0, 0.2621]], "relaxed_in": "r²SCAN+rVV10", "starting_structure": "a calculated one, made by putting other elements into a structure from the Materials Project or the Crystallography Open Database and relaxing it with the learned potential PET-OMat"}, "ground_state": {"method": "r²SCAN+rVV10", "program": "dft", "energy_above_hull_meV_per_atom": 0, "magnetic_order": "none"}, "notes_on_the_results": {"notes": ["Without the coupling, neither edge is a threefold level that lies clear of the other bands, so no split-off energy is given.", "The remaining notes are on the crystal's structure and ground state.", "At its size, the gap in r²SCAN+rVV10 is typically 20 to 40% too narrow, by our tests, and can be under half the real one."]}, "run_times": {"this_property": ["r²SCAN single point, 2 runs (10 atoms): 5 s (4×4×4 k-mesh) and 10 s (192 k-points) on 4 vCPUs (AMD EPYC).", "r²SCAN single point with band energies, 4 runs (10 atoms, 4×4×4 k-mesh): from 9 s (bands at 26 k-points) to 16 s (bands at 55 k-points) on 4 vCPUs (AMD EPYC), summing to 47 s.", "r²SCAN+SOC single point with band energies (10 atoms, 4×4×4 k-mesh, with a search for the band edges): 2.3 min on 16 vCPUs (AMD EPYC).", "Together these used 41 vCPU-minutes."]}}